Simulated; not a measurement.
{"formula": "LaGa2Bi", "space_group": "P4/mmm", "property": "plasma frequency and Fermi velocity", "method": {"name": "r²SCAN+rVV10", "program": "The DFT code and BoltzTraP2 26.3.1", "known_error": "In our tests on 28 metals, its plasma frequencies missed the measured ones by 13% in the median and were mostly too high, most of all in the magnets Fe and FeSn, at 1.7 and 2.6 times the measured."}, "notes": ["BoltzTraP2 interpolated the bands from 9261 irreducible k-points. The sums over the Fermi surface are at 300 K, without spin–orbit coupling. The plasma frequency is Drude's, unscreened. All electrons are taken to have one mean free path λ, which isn't calculated. Correlations that make electrons heavier are left out."], "structure": {"cell": {"a": 4.702, "c": 4.489}, "sites": [["La", "1a", 0, 0, 0], ["Ga", "2e", 0, 0.5, 0.5], ["Bi", "1c", 0.5, 0.5, 0]], "relaxed_in": "r²SCAN+rVV10", "starting_structure": "a calculated one from the Alexandria database"}, "values": {"plasma_frequency_eV": 5.09, "rms_fermi_velocity_1e5_m_per_s": 8.44, "resistivity_times_mean_free_path_1e-16_ohm_m2": 16.7, "lowest_plasma_frequency_eV": 4.97, "highest_plasma_frequency_eV": 5.31, "resistivity_times_mean_free_path_along_best_axis_1e-16_ohm_m2": 15.2, "resistivity_times_mean_free_path_along_worst_axis_1e-16_ohm_m2": 17.6}, "ground_state": {"method": "r²SCAN+rVV10", "program": "dft", "energy_above_hull_meV_per_atom": 152, "magnetic_order": "none"}, "notes_on_the_results": {"notes": ["The plasma frequency is 4.97 eV in the ab plane and 5.31 along c, with a root mean square of 5.09. On their own k-mesh, these sums have 0.34 states per eV and atom at the Fermi level.", "The resistivity times λ is 17.6 × 10⁻¹⁶ Ω m² in the ab plane and 15.2 along c, with a harmonic mean of 16.7."]}, "run_times": {"this_property": ["r²SCAN+rVV10 single point with band energies, 7 runs (4 atoms, 432 k-points): from 13 s (bands at 80 k-points) to 45 s (bands at 320 k-points) on 4 vCPUs, summing to 2.1 min.", "r²SCAN+rVV10 single point with band energies, 6 runs (4 atoms, 432 k-points): from 8 s (bands at 484 k-points) to 21 s (bands at 3,087 k-points) on 16 vCPUs (AMD EPYC), summing to 91 s.", "BoltzTraP2, band interpolation and Boltzmann transport, 4 runs (4 atoms, 3 bands): from 7 s (484 irreducible k-points) to 20 s (1,264 irreducible k-points) on 4 vCPUs (AMD EPYC), summing to 44 s.", "BoltzTraP2, band interpolation and Boltzmann transport, 2 runs (4 atoms, 3 bands): 59 s (3,375 irreducible k-points) and 6.9 min (9,261 irreducible k-points) on 32 vCPUs.", "Together these used 4.8 vCPU-hours."]}}